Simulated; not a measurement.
{"formula": "BaCaF5", "space_group": "Pmmm", "property": "magnetic moments under pressure", "method": {"name": "r²SCAN, from cells of slightly less and more volume with the shape and atoms relaxed, at 0 K", "program": "dft", "known_error": "In our tests of r²SCAN on three strongly magnetic metals, the net moment's fall with pressure was within 12% of the measured one in two of them, but three times too small in YFe₂, and in 29 crystals whose d ln m/d ln V was 1 or more, another meta-GGA found no magnetic order in half, and typically differed by a factor of two in the rest."}, "notes": ["The remaining notes are on the crystal's structure and ground state.", "r²SCAN can give a metal moments that are too large, or that the real one lacks, and can choose the wrong order."], "caution": "Some of these results are doubtful; see the notes after them.", "structure": {"cell": {"a": 4.06, "b": 6.116, "c": 8.207}, "sites": [["Ba", "1a", 0, 0, 0], ["Ba", "1c", 0, 0, 0.5], ["Ca", "2t", 0.5, 0.5, 0.2287], ["F", "2o", 0.5, 0.2848, 0], ["F", "2p", 0.5, 0.3376, 0.5], ["F", "2s", 0.5, 0, 0.2823], ["F", "4u", 0, 0.3017, 0.2492]], "relaxed_in": "r²SCAN", "starting_structure": "a calculated one from the Alexandria database"}, "values": {"log_moment_slope_with_log_volume": 0.05, "hydrostatic_bulk_modulus_GPa": 69.1}, "ground_state": {"method": "r²SCAN", "program": "dft", "energy_above_hull_meV_per_atom": 63, "magnetic_order": "ferromagnetic", "kind_of_order_is_decided_in_this_method": false}, "notes_on_the_results": {"notes": ["With 2% less and more volume (steps of 0.02 in ln V), and the shape and atoms relaxed, in the same magnetic order, the pressure changes by +1.45 and −1.31 GPa, which is a bulk modulus of 69.1 GPa. Each 1% of volume changes a by 0.30%, b by 0.36% and c by 0.34%.", "The integral of the spin density's size, which is 0.16 μB per atom, changes by −0.09% when squeezed and by +0.09% when stretched, so d ln m/d ln V is 0.05. The net moment doesn't change.", "Its elastic constants didn't settle whether the structure is mechanically stable, and these results are for it with its symmetry kept.", "The remaining notes are on the crystal's structure and ground state.", "The crystal's relaxation began in space group P4/mmm with 7 atoms in the primitive cell, and didn't keep that symmetry.", "The magnetic order is undecided, since the lowest states are too close to rank with confidence.", "The ground state's Fermi level lies about 0.2 eV below a gap of about 0.6 eV, with 1 hole between them for every 14 atoms. The crystal's carriers and moments are those of holes in its anions' p bands. A functional without exact exchange spreads such holes too far, and so can a hybrid on the same symmetric structure. A real crystal would probably trap them, on single anions or in bonds between two, and not be a magnetic metal."]}, "run_times": {"this_property": ["r²SCAN relaxation in a fixed cell, 6 runs (28 atoms, 216 k-points, spin-polarised): from 21 s (1 step) to 1.9 min (6 steps) on 16 vCPUs, summing to 7.2 min."]}}